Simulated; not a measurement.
{"formula": "Na2PtSe2", "space_group": "Cmc2_1", "property": "point defect", "of": {"defect": "interstitial Pt"}, "method": {"name": "r²SCAN supercell at one k-point, searched from several starting structures in PBEsol, corrected for its size, and set against HSE06's band edges", "program": "VASP 6.6.1, with our DFT code for the band edges and the permittivity, and pydefect 0.10.1 for the correction"}, "notes": ["Charges from +4 to 0 were calculated, in a supercell of 50 atoms whose images lie 10.7 Å apart. There, at one mean-value k-point, away from Γ, VASP relaxed nine defect structures with PBEsol, and then, with r²SCAN, the best at each charge that the defect held. A relaxation stops, often at its first step in the second functional, once it is predicted to gain under 4 meV more in the first or 8 meV in the second, and that gain is counted. One that runs out of steps may have up to 50 meV left. The size correction (after Kumagai and Oba) uses a static permittivity of 7.9 to 16.2 by axis.", "The remaining notes are on the crystal's structure and ground state.", "The gap in r²SCAN is typically 20 to 30% too narrow, by our tests."], "caution": "Some of these results are doubtful; see the notes after them.", "structure": {"cell": {"a": 3.709, "b": 10.748, "c": 11.309}, "sites": [["Na", "4a", 0, 0.0618, 0], ["Na", "4a", 0, 0.3253, 0.2287], ["Pt", "4a", 0, 0.3632, 0.882], ["Se", "4a", 0, 0.0511, 0.2611], ["Se", "4a", 0, 0.2225, 0.503]], "relaxed_in": "r²SCAN", "starting_structure": "a calculated one from the Materials Project"}, "values": {"host_band_gap_eV": 1.83, "stable_charges": [2, 1, 0], "further_charges_may_be_stable": true, "transition_levels": [{"charges": "+2/+1", "above_valence_band_eV": 0.08, "below_conduction_band_eV": 1.75}, {"charges": "+1/0", "above_valence_band_eV": 0.58, "below_conduction_band_eV": 1.25}], "formation_energy_with_fermi_level_at_valence_band_top_eV": {"+2": 0.82, "+1": 0.9, "0": 1.48}, "formation_energy_with_fermi_level_in_mid_gap_eV": 1.48, "growth_for_these_energies": {"favours_the_defect": "most", "chemical_potentials_from_elements_at_0_K_eV": {"Pt": 0.0}, "in_equilibrium_with": ["elemental Pt"]}, "opposite_growth": {"chemical_potentials_from_elements_at_0_K_eV": {"Pt": -0.71}, "in_equilibrium_with": ["solid Na₂Se from the Materials Project", "solid PtSe₂ from the Materials Project"], "adds_to_formation_energy_eV": 0.71}, "unpaired_electrons": {"+2": 0, "+1": 1, "0": 0}, "capture_of_a_carrier": {"charge_before": 1, "captures": "electron", "zero_phonon_line_eV": 1.25, "relaxation_energy_eV": 0.19, "mean_phonon_energy_meV": 17, "huang_rhys_factor": 11.2, "classical_barrier_to_nonradiative_capture_eV": 1.44, "emission_peak_if_radiative_eV": 1.05, "emission_width_at_300_K_eV": 0.24}}, "ground_state": {"method": "r²SCAN", "program": "our DFT code", "energy_above_hull_meV_per_atom": 0, "magnetic_order": "none"}, "notes_on_the_results": {"notes": ["Aligned by the mean electrostatic potential, HSE06's valence-band top lies 0.44 eV below r²SCAN's, and its conduction-band bottom 0.26 eV above r²SCAN's, whose gap is 1.13 eV with the supercell's settings. These values leave out spin–orbit coupling, which narrows the ground state's gap by 0.02 eV. Unless it is said below, a deep level stays put while those edges move, so its depth changes by that edge's shift.", "At a charge of +2, it has 3 Se at 2.32 to 2.55 Å and 1 Pt at 2.68 Å. At a charge of +1, with one unpaired electron and 47% of the atoms' spin on two Pt, it has 3 Se at 2.32 to 2.57 Å and 1 Pt at 2.74 Å. At a charge of 0, it has 3 Se at 2.33 to 2.60 Å and 2 Na at 2.83 Å.", "At a charge of +1 the defect can capture an electron from the conduction-band bottom, which frees 1.25 eV. The atoms then move, by 2.5 amu^½ Å in mass-weighted distance, and give 0.19 eV to phonons, so the emission peaks at 1.05 eV. Of that relaxation, 0.11 eV is the correction for the cell's size, mostly for the ions' polarisation beyond it. The motion and its forces are only those within the cell. By the forces that set off that motion, the phonons' mean energy is 17 meV, and so the Huang–Rhys factor is 11. That makes the band 0.14 eV wide at half its height in the cold, and 0.24 eV at 300 K. The two states' parabolas cross 1.4 eV up, which is the classical barrier to capture without light. Any error in HSE06's gap passes into these energies. Stiff modes rule the phonons' mean energy, so the Huang–Rhys factor is a lower bound. In our tests in GaN, this method's emission peaks were 0.15 to 0.9 eV too low.", "Where Pt has a partly filled d or f shell, its levels are less sure, since r²SCAN misplaces such a shell. No run was made at a negative charge, since the search stops where PBEsol shows no level of the defect's own for more electrons, so such a state isn't ruled out. That near the valence-band top, and at so high a charge, (+2/+1) may not lie in the gap at all, given the error of the correction for the cell's size.", "The level (+2/+1) lies inside r²SCAN's own valence band, and would leave the gap if it moved with that edge to HSE06's. Each charge's spin was chosen at a k-point that splits degenerate levels, and in PBEsol unless another came close there, so a higher one may be the true one. Only its likeliest places were calculated, so a lower one may have been missed. Only the nearest neighbours are listed, so longer bonds may be left out.", "The remaining notes are on the crystal's structure and ground state.", "An estimate puts this formula's other structure higher. It rests on a stored DFT result in our DFT code's r²SCAN+rVV10, shifted by a fit to the scale of our DFT code's r²SCAN. Only the shift depends on a structure that a learned potential relaxed."], "on_the_method": {"known_error": "This sort of defect wasn't checked systematically, but donors' levels deeper than 0.1 eV were 0.4 eV from measured ones on average, and anion vacancies' 0.6 eV; formation energies were 0.5 eV off for Schottky and Frenkel pairs, nearly all in halides, and a like calculation of neutral oxygen vacancies was 0.8 eV off."}}, "run_times": {"this_property": ["Our DFT code, r²SCAN single point (10 atoms, 48 k-points): 9 s on 4 vCPUs (AMD EPYC).", "Our DFT code, HSE06 single point with band energies (10 atoms, 96 k-points, bands at 4 k-points): 2.0 min on 16 vCPUs (AMD EPYC).", "Our DFT code, r²SCAN single point with band energies (10 atoms, 96 k-points, bands at 4 k-points): 14 s on 4 vCPUs (AMD EPYC).", "Our DFT code, r²SCAN DFPT Γ-point phonons, permittivity and Born charges with their ground state (10 atoms, 80 k-points, further k-points of its own for the field's response): 51 s on 16 vCPUs (AMD EPYC).", "pydefect, finite-size charge corrections, 10 runs: 2 to 4 s each on 4 vCPUs, summing to 22 s.", "Its runs, timed or not, include those on the perfect crystal, and any on an element, but not those behind its hull of competing phases."]}}